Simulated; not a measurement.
{"formula": "Ag5Fe2F12", "space_group": "C2/m", "property": "refractive index and optical absorption", "method": {"name": "r²SCAN+U by independent particles, moved to HSE06's gap, without excitons, local fields, phonons or spin–orbit coupling", "program": "dft", "known_error": "We have no test on magnets, and in our tests on 54 other crystals with direct gaps over 1.2 eV, it missed the refractive index measured below the gap by 3% on average."}, "notes": ["The onsets share the error of HSE06's gap. In our tests on 44 magnetic insulators of 3d metals, HSE06 missed the measured gap, mostly an edge of absorption, by 0.7 eV on average, and was usually too wide.", "The remaining notes are on the crystal's structure and ground state.", "r²SCAN+U can choose the wrong magnetic order, or give one to a crystal that really has none."], "caution": "Some of these results are doubtful; see the notes after them.", "structure": {"cell": {"a": 12.744, "b": 6.133, "c": 7.426, "beta": 108.82}, "sites": [["Ag", "2a", 0, 0, 0], ["Ag", "4i", 0.2891, 0, 0.0987], ["Ag", "4i", 0.3011, 0, 0.6925], ["Fe", "4h", 0, 0.2512, 0.5], ["F", "4i", 0.0042, 0, 0.669], ["F", "4i", 0.4966, 0, 0.3227], ["F", "8j", 0.1317, 0.2344, 0.0583], ["F", "8j", 0.1553, 0.2645, 0.5774]], "relaxed_in": "r²SCAN+U (U = 2.5 eV on Fe)", "starting_structure": "a calculated one from the Alexandria database"}, "values": {"refractive_index_at_long_wavelengths": 1.91, "electronic_permittivity": 3.68, "refractive_index_at_589_nm": 1.8, "refractive_index_at_589_nm_by_polarisation": {"along b": 0.79, "nearly perpendicular to the ab plane": 1.99, "at 3° from a": 2.62}, "birefringence_at_long_wavelengths": 0.333, "birefringence_at_589_nm": 1.834, "abbe_number": null, "onset_of_direct_absorption_at_1_per_μm_eV": 1.99, "onset_above_band_gap_eV": 0.05, "onset_of_direct_absorption_at_10_per_μm_eV": 1.99, "direct_absorption_at_589_nm_per_μm": 15, "efficiency_of_an_ideal_solar_cell_0.5_μm_thick_by_direct_absorption_percent": 22.2}, "ground_state": {"method": "r²SCAN+U", "program": "dft", "energy_above_hull_meV_per_atom": 52, "magnetic_order": "antiferromagnetic"}, "notes_on_the_results": {"notes": ["Every transition is moved up by 1.28 eV, which makes the least direct gap 1.99 eV, as in HSE06. The band gap in HSE06 is 1.94 eV, and without phonons nothing is absorbed between the two.", "The transition across r²SCAN+U's least direct gap is weak: its Kane energy 2|p|²/m is 0.05 eV, as a mean over polarisations. No transition at that point up to 3.0 eV higher has a mean Kane energy of 1 eV. But absorption is strong just above that gap, so the transition across the least direct gap doesn't describe the edge.", "Some polarisation reaches 1 per μm at 1.99 eV, and at 2.18 eV all of them do, a spread of 0.19 eV. The first polarisation lies along b and the last at 54° from a, 85° apart.", "Up to 9 eV, the mean ε₂, smoothed by 0.1 eV, has peaks of 4.3 at 2.3 eV, 2.3 at 2.9 eV, 0.66 at 4.3 eV and 1.9 at 8.8 eV.", "Light of 589 nm lies above the direct gap, so the index there is the real part of a complex one, which we haven't tested and which can change fast with the wavelength. The mean index doesn't rise from 656 nm to 486, where it is 2.48 and 1.46, so it has no Abbe number.", "The mean indices, the absorption, its onsets and the efficiency are from n and k averaged over the three principal polarisations, whose permittivities are the eigenvalues of the complex tensor. The electronic permittivity is the mean of those eigenvalues in the static limit, and so needn't be the mean index squared. At 589 nm the three polarisations have indices of 0.79, 1.99 and 2.62, and coefficients 4πk/λ of 44, 0.08 and 1.9 per μm. The onsets that are given for single polarisations are for linear ones, which needn't be these. Where the polarisations differ much, a real film or powder can be far from their mean, depending on its grains' size and orientation. Strong transitions at lower photon energies push at least one polarisation's ε₁ near or below zero there. Local fields and those transitions' lifetimes would move and weaken that resonance, so the values at this wavelength are only rough.", "Sunlight (AM1.5G) offers 15.9 mA/cm² above the band gap of 1.94 eV, of which a film 500 nm thick on a mirror, with no reflection at its front, absorbs 14.7 by direct transitions. With only the radiative loss of a perfect absorber with that gap, a film's efficiency would be 22.2%. That is as uncertain as the absorption near the edge.", "The shift exceeds the gap that it corrects, so the strength of the absorption near the edge is uncertain. Where that absorption is strong, the index is uncertain too, even at long wavelengths. In a magnet one shift for all transitions is crude, and those within an ion's own shell, which colour many such crystals, are missing. Its magnetic order, with its orbitals, has less symmetry than the given structure, and so adds to any difference between polarisations. Domains, or warmth, would average that part out.", "The remaining notes are on the crystal's structure and ground state.", "The crystal has moments on Ag, which has no U, and in our tests on such compounds the gap in r²SCAN+U was typically a third of HSE06's."]}, "run_times": {"this_property": ["HSE06 single point with band energies (38 atoms, 18 k-points, bands at 7 k-points, spin-polarised): 96 s on 32 vCPUs (AMD EPYC).", "r²SCAN+U single point with independent-particle optics (38 atoms, 90 k-points, 347 bands, k·p interpolation between the k-points, spin-polarised): 4.5 min on 16 vCPUs (AMD EPYC).", "r²SCAN+U single point with independent-particle optics (38 atoms, 90 k-points, 1 k-point for the optics, 69 empty bands, spin-polarised): 1.7 min on 16 vCPUs (AMD EPYC).", "Together these used 2.5 vCPU-hours."]}}